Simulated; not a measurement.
{"formula": "AuIrS2", "space_group": "C2/c", "property": "Bader charges", "method": {"name": "r²SCAN, with Bader's analysis of the density", "program": "our DFT code", "known_error": "In our tests on over 100 crystals, our DFT code's and VASP's mean charges of an element differed by 0.01 e in the median, and by about 0.3 e at most, in perchlorates, where our DFT code's match a calculation with all the electrons."}, "notes": ["A Bader charge is not an oxidation state: in a salt it's usually smaller, and in an alloy it also counts how the atoms share the space.", "Our own script averages the atoms' charges, and gives any maximum of the density on a bond between two like atoms of a non-metal or metalloid to those atoms.", "The values leave out spin–orbit coupling."], "structure": {"cell": {"a": 14.02, "b": 3.579, "c": 6.227, "beta": 107.12}, "sites": [["Au", "4a", 0, 0, 0], ["Ir", "4c", 0.25, 0.25, 0], ["S", "8f", 0.1629, 0.2378, 0.611]], "relaxed_in": "r²SCAN", "starting_structure": "a calculated one from the Alexandria database"}, "values": {"mean_charges_e": {"Au": 0.17, "Ir": 0.62, "S": -0.39}, "mean_basin_volumes_Å3": {"Au": 24.5, "Ir": 15.5, "S": 17.3}}, "ground_state": {"method": "r²SCAN", "program": "our DFT code", "energy_above_hull_meV_per_atom": 80, "magnetic_order": "none"}, "notes_on_the_results": {"notes": ["The remaining notes are on the crystal's structure and ground state.", "The crystal lies 80 meV per atom above another structure of this formula, one from OQMD in space group R-3m.", "At its size, the gap in r²SCAN is typically 20 to 40% too narrow, by our tests, and can be under half the real one."]}, "run_times": {"this_property": ["Our DFT code, r²SCAN single point with Bader charges (8 atoms, 288 k-points): 36 s on 4 vCPUs (Intel Xeon)."]}}